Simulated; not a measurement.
{"formula": "Zr3Rh7Si4", "space_group": "C2/m", "property": "orbital make-up of the electronic states", "method": {"name": "r²SCAN, with Löwdin's projections of the states", "program": "our DFT code", "known_error": "In our tests on 61 crystals, our DFT code and VASP agreed within 0.05 eV on a centre and 1 point on a share nine times in ten, but another choice of orbitals often changes a share by 10 to 60% of itself, and typically moves a centre by 0.1 eV, or by 0.3 for an early metal's d and 0.7 for a metal's p."}, "notes": ["Our DFT code projects the states on free atoms' orbitals, made orthogonal by Löwdin's method, and our own script averages over energy, so counts and shares are approximate.", "A shell's centre is the mean energy of the middle 80% of its filled states, over all its element's atoms, and its marks are the means around their 10% and 90% points. Its count includes its share of the bonds, so a formally empty shell has one too.", "Energies are from the Fermi level, and states are counted down to −12 eV, or −17 for Zr 4d and Si 3p. A shell may have gaps between its marks, so its centre is a mean and needn't be a level. Weight in a distant band can pull a mark far out, and the centre too.", "Densities of states are of both spins, and are converged to about 5%, except beside narrow peaks and in dips. Those at the Fermi level are averaged over about 0.1 eV, so beside a steep edge they take in its tail.", "The rest of the states lies in shells that aren't named, such as most elements' outer s, or in no orbital, as between the atoms. Most metals' empty p shells aren't projected on, so their neighbours' counts and shares take in part of that weight."], "values": {"filled_shells": {"Zr 4d": {"electrons_per_atom": 2.9, "centre_eV": -2.81, "lower_mark_eV": -6.5, "upper_mark_eV": -0.5}, "Rh 4d": {"electrons_per_atom": 8.3, "centre_eV": -3.22, "lower_mark_eV": -5.4, "upper_mark_eV": -1.3}, "Si 3p": {"electrons_per_atom": 2.8, "centre_eV": -4.17, "lower_mark_eV": -6.0, "upper_mark_eV": -1.1}}, "states_at_the_fermi_level_per_eV_per_atom": 0.47, "mean_states_per_eV_per_atom_in_ranges_from_the_fermi_level": {"−1.5 to 0 eV": 0.61, "−0.3 to 0 eV": 0.4, "0 to 0.3 eV": 0.6, "0 to 1.5 eV": 0.53}, "shares_at_the_fermi_level_percent": {"Rh 4d": 44, "Zr 4d": 32, "Si 3p": 15, "the rest": 9}, "states_at_the_fermi_level_per_eV_per_atom_of_its_element": {"Zr 4d": 0.7, "Rh 4d": 0.41, "Si 3p": 0.25}}, "structure": {"cell": {"a": 14.673, "b": 3.893, "c": 8.95, "beta": 124.12}, "sites": [["Zr", "2a", 0, 0, 0], ["Zr", "4i", 0.3288, 0, 0.335], ["Rh", "2c", 0, 0, 0.5], ["Rh", "4i", 0.1652, 0, 0.4273], ["Rh", "4i", 0.3045, 0, 0.9583], ["Rh", "4i", 0.4937, 0, 0.7211], ["Si", "4i", 0.1118, 0, 0.8352], ["Si", "4i", 0.3345, 0, 0.7282]], "relaxed_in": "r²SCAN", "starting_structure": "a calculated one from the Alexandria database"}, "ground_state": {"method": "r²SCAN", "program": "our DFT code", "energy_above_hull_meV_per_atom": 0, "magnetic_order": "none"}, "notes_on_the_results": {"notes": ["Within 1.5 eV of the Fermi level the density of states, per eV and atom and averaged over about 0.1 eV, is highest (1.00) at −1.20 eV. Within 1.5 eV of the Fermi level it is lowest (0.36) at +0.80 eV."]}, "run_times": {"this_property": ["Our DFT code, r²SCAN single point with density of states (14 atoms, 10×10×10 k-mesh, 18×18×18 k-mesh for the density of states): 4.3 min on 16 vCPUs (AMD EPYC)."]}}